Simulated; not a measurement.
{"material": "amorphous SiO₂/largely crystalline HfO₂ with an oxide layer of 50% Mg and 50% W", "family": "dipole layers between amorphous silica and largely crystalline hafnia", "design": {"dopant": "Mg", "codopant": "W", "share": 50}, "added_cations_1e14_per_cm2": {"Mg": 3.63, "W": 3.63}, "method": "Learned potentials made this structure. NEP89 quenched the two films, and PET-MAD relaxed them, and then, with every mass set to 25 u, melted the middle of the stack at 5000 K, held it at 3200 K for 4.5 ps, cooled it to 1400 K in 9 ps and then to 100 K, and relaxed it. r²SCAN at 500 eV (PAW, Γ point, dipole correction) then relaxed it for up to 12 steps, towards 0.12 eV/Å. Atoms tagged 0 stayed where the potentials put them, and those tagged 2 moved as one body. The undoped stacks' and crystalline oxides' values were calculated beforehand in the DFT code, with the same PAW files. A threshold shift is the vacuum step of a blank, which is the same stack with a layer of HfO₂, less this stack's.", "check_against_measurements": "This method missed its check: for six elements, differences between mean shifts were 0.32 V off, where 0.25 was allowed and predicting no change gives 0.44. That supports a large change's direction, and not its size. The other quantities are unchecked. No measured shift was compared for W.", "limits": "There is no silicon channel, gate metal or fixed charge, and the layer was put at the interface by hand. The potentials have no explicit long-range electrostatics. PET-MAD's energies favour large dipoles more than r²SCAN's do, so it probably exaggerates differences between layers. The slab's free faces can set its gap. The melt's height is fixed by an assumed volume for each oxide, which the added thickness mostly repeats.", "note": "This is one small glass. Its step scatters from glass to glass by 0.6 to 1.2 V, depending on the layer, so only the mean of many is a prediction. A state's shares are as the DFT code divides it among the atoms, and another division would give other shares.", "zero_of_the_shifts": "The blank only adds HfO₂ to HfO₂, which should shift nothing, yet its vacuum step lies 0.26 ± 0.05 V from that of the stack with no layer, for an unknown cause. So the zero of these shifts is unsure by about that much, and those from the blank were mostly more negative than the measured ones. This layer's mean shift is negative from the blank and positive from the stack with no layer, so the calculation doesn't show which way it moves a threshold.", "threshold_shift_of_all_cells_V": {"mean": -0.218, "standard_error": 0.084, "cells": 128, "mean_from_the_stack_with_no_layer": 0.047}, "r2SCAN": {"vacuum_step_hafnia_less_silica_eV": -1.429, "slab_gap_eV": 1.924, "highest_filled_state_shares": {"O": 0.95, "Si": 0.03, "Hf": 0.01, "W": 0.0, "Mg": 0.01}, "lowest_empty_state_shares": {"O": 0.37, "Si": 0.0, "Hf": 0.06, "W": 0.57, "Mg": 0.0}, "threshold_shift_V": 0.034, "largest_force_left_eV_per_angstrom": 0.111, "dopants": {"Mg": {"effective_coordination_number": 3.91, "oxygen_bond_angstrom": 1.99, "share_of_its_oxygens_on_Si": 0.5, "share_of_its_oxygens_on_Hf": 0.43}, "W": {"effective_coordination_number": 4.6, "oxygen_bond_angstrom": 1.847, "share_of_its_oxygens_on_Si": 0.0, "share_of_its_oxygens_on_Hf": 0.78}}, "Si_O_Si_bridges": 44, "oxygens_on_one_Si": 8, "O_O_bonds": 0}, "structure_from_the_learned_potentials": {"cell_angstrom": [10.5, 10.5, 29.0], "elements": "O O Si O Si O O O O O Si Si O O O O O O O Si O O Si O O O O O Si O O O O Si O Si O Si O O Si O O O Si O O O Si O Si Si Si Si Si O O O O O O O O O Si Si Si Si O Si O Si O O O Hf O O O O O O O Hf Hf O O O O O Hf Hf O O O O O O Hf Hf O O Hf O Hf O O Hf Hf O Hf Hf O O Hf O Hf O O Hf O O O O O O Hf O Hf O O Hf O O O Hf O Hf Hf O O Hf Hf O W O O Mg W O O O O O Mg O O O Mg W O Mg O W O O O O", "tags": "111011001000011111000100110010101011101010011011010000000011000001111111212212121112222111212211112111111221122112221222212122221122111211222112111111111111111111111111", "positions_angstrom": [[9.489, 9.992, 13.267], [10.208, 4.65, 9.3], [1.182, 0.683, 9.047], [2.556, 7.418, 8.507], [1.292, 2.212, 11.824], [3.264, 9.434, 13.976], [2.048, 0.667, 7.68], [3.734, 3.728, 5.747], [1.333, 9.644, 9.603], [0.396, 8.59, 7.463], [4.088, 7.032, 8.157], [5.14, 9.681, 6.628], [4.251, 5.845, 7.069], [1.573, 1.597, 10.325], [4.74, 0.079, 11.37], [7.98, 3.937, 12.182], [0.18, 7.297, 9.661], [0.748, 5.607, 11.499], [7.866, 5.01, 7.358], [4.957, 4.532, 6.431], [5.914, 10.472, 7.829], [8.26, 10.416, 9.066], [1.022, 4.642, 8.32], [4.654, 8.32, 7.367], [3.498, 0.494, 16.311], [6.344, 8.919, 9.971], [7.579, 8.41, 7.658], [7.849, 2.363, 8.097], [8.661, 2.469, 12.056], [9.134, 9.117, 5.586], [10.276, 2.626, 12.233], [1.551, 3.405, 7.408], [7.082, 4.287, 9.713], [1.189, 8.236, 8.811], [7.38, 10.189, 14.952], [10.147, 5.943, 10.348], [4.865, 7.994, 11.862], [7.139, 3.821, 8.177], [3.415, 5.881, 11.624], [9.204, 5.132, 5.215], [2.183, 4.963, 11.083], [6.347, 9.361, 5.552], [3.873, 10.435, 5.955], [2.222, 4.878, 9.432], [5.744, 9.365, 11.431], [7.524, 7.031, 5.471], [6.101, 5.71, 11.641], [10.265, 1.308, 8.577], [2.306, 0.413, 6.097], [2.256, 3.531, 11.813], [7.704, 5.474, 5.809], [7.001, 9.549, 8.653], [0.225, 5.644, 5.602], [2.143, 3.384, 5.867], [7.676, 8.526, 6.033], [5.615, 3.677, 7.648], [6.231, 4.824, 5.402], [2.024, 1.841, 5.363], [4.838, 6.615, 9.512], [8.527, 1.974, 10.542], [0.423, 7.21, 5.146], [0.58, 5.734, 7.196], [1.295, 9.807, 5.431], [1.266, 4.502, 5.038], [0.193, 8.676, 5.871], [4.829, 6.556, 11.131], [7.446, 5.003, 11.102], [8.738, 1.431, 9.068], [8.644, 6.096, 10.884], [2.799, 9.735, 15.534], [7.85, 1.517, 13.055], [7.975, 10.4, 13.422], [9.272, 6.838, 22.128], [2.048, 2.481, 18.21], [7.522, 9.59, 23.901], [5.774, 8.301, 23.522], [5.495, 7.512, 19.362], [2.276, 4.318, 21.938], [0.247, 0.399, 20.357], [4.026, 1.908, 23.96], [8.939, 8.195, 17.972], [3.977, 2.771, 19.782], [9.556, 0.484, 18.219], [9.278, 3.059, 23.526], [0.523, 0.474, 22.427], [5.78, 4.309, 21.941], [0.528, 1.908, 23.955], [3.336, 8.214, 16.054], [2.776, 5.602, 14.962], [7.589, 2.95, 19.772], [9.272, 8.302, 23.52], [9.175, 9.458, 19.728], [4.019, 9.592, 23.896], [7.523, 7.15, 23.948], [7.651, 8.244, 20.157], [4.048, 5.234, 20.261], [6.378, 4.898, 18.206], [7.526, 0.35, 20.249], [7.524, 5.718, 22.421], [7.678, 1.63, 18.254], [0.313, 8.3, 19.885], [2.525, 7.598, 18.772], [5.882, 9.489, 19.789], [0.592, 5.448, 20.228], [7.44, 6.808, 18.748], [4.021, 7.152, 23.947], [4.024, 4.347, 23.893], [2.392, 4.043, 19.828], [7.679, 8.965, 16.438], [0.519, 9.593, 23.892], [4.022, 5.721, 22.421], [9.523, 3.398, 16.017], [7.538, 5.433, 20.34], [7.528, 1.906, 23.962], [4.024, 0.474, 22.434], [0.525, 4.348, 23.889], [4.248, 7.569, 17.732], [5.778, 9.56, 21.943], [2.274, 6.84, 22.124], [5.778, 3.056, 23.528], [2.276, 1.588, 22.139], [1.883, 0.144, 18.605], [5.773, 6.834, 22.131], [9.714, 2.874, 18.079], [2.271, 9.564, 21.938], [9.276, 4.313, 21.938], [2.277, 3.06, 23.524], [5.777, 1.585, 22.146], [3.788, 0.991, 18.221], [1.755, 1.155, 12.932], [9.274, 1.588, 22.142], [7.525, 0.471, 22.434], [7.522, 3.027, 16.652], [0.625, 6.814, 16.548], [8.875, 7.853, 15.121], [2.273, 8.304, 23.517], [1.213, 9.846, 15.591], [5.646, 3.913, 19.927], [0.523, 5.723, 22.416], [7.528, 4.346, 23.896], [9.268, 9.563, 21.941], [9.261, 4.214, 19.815], [0.613, 6.795, 18.633], [0.524, 7.152, 23.943], [0.57, 1.478, 18.869], [9.829, 1.814, 15.202], [4.323, 5.446, 17.118], [0.332, 0.41, 14.245], [10.274, 6.785, 14.991], [6.447, 7.528, 16.976], [9.243, 5.636, 18.394], [1.982, 5.099, 18.053], [6.972, 9.549, 12.452], [4.174, 0.147, 20.258], [2.93, 7.481, 14.139], [5.62, 2.261, 17.989], [4.563, 9.558, 18.153], [7.038, 10.229, 17.92], [2.158, 9.177, 19.971], [5.724, 3.984, 16.7], [9.612, 5.112, 14.808], [3.309, 0.132, 12.536], [0.537, 2.87, 20.156], [2.66, 4.536, 16.341], [1.111, 3.734, 15.988], [6.196, 4.674, 15.229], [0.946, 7.261, 13.777], [3.976, 3.234, 16.166]]}, "structure_after_r2SCAN": {"cell_angstrom": [10.5, 10.5, 29.0], "elements": "O O Si O Si O O O O O Si Si O O O O O O O Si O O Si O O O O O Si O O O O Si O Si O Si O O Si O O O Si O O O Si O Si Si Si Si Si O O O O O O O O O Si Si Si Si O Si O Si O O O Hf O O O O O O O Hf Hf O O O O O Hf Hf O O O O O O Hf Hf O O Hf O Hf O O Hf Hf O Hf Hf O O Hf O Hf O O Hf O O O O O O Hf O Hf O O Hf O O O Hf O Hf Hf O O Hf Hf O W O O Mg W O O O O O Mg O O O Mg W O Mg O W O O O O", "tags": "111011001000011111000100110010101011101010011011010000000011000001111111212212121112222111212211112111111221122112221222212122221122111211222112111111111111111111111111", "positions_angstrom": [[9.917, 10.021, 13.117], [10.234, 4.633, 9.326], [1.174, 0.671, 9.028], [2.556, 7.418, 8.507], [1.444, 2.232, 11.769], [3.944, 9.668, 13.922], [2.048, 0.667, 7.68], [3.734, 3.728, 5.747], [1.332, 9.645, 9.603], [0.396, 8.59, 7.463], [4.088, 7.032, 8.157], [5.14, 9.681, 6.628], [4.251, 5.845, 7.069], [1.586, 1.646, 10.248], [5.134, 0.113, 11.386], [8.064, 3.879, 12.194], [0.189, 7.288, 9.66], [0.816, 5.618, 11.503], [7.866, 5.01, 7.358], [4.957, 4.532, 6.431], [5.914, 10.472, 7.829], [8.212, 10.447, 9.13], [1.022, 4.642, 8.32], [4.654, 8.32, 7.367], [4.234, 0.532, 16.276], [6.43, 8.816, 9.969], [7.579, 8.41, 7.658], [7.849, 2.363, 8.097], [8.844, 2.458, 12.045], [9.134, 9.117, 5.586], [10.45, 2.656, 12.247], [1.551, 3.405, 7.408], [7.122, 4.265, 9.72], [1.189, 8.236, 8.811], [7.898, 10.032, 14.864], [10.191, 5.935, 10.364], [5.054, 7.95, 11.96], [7.139, 3.821, 8.177], [3.5, 5.919, 11.569], [9.204, 5.132, 5.215], [2.255, 5.003, 11.05], [6.347, 9.361, 5.552], [3.873, 10.435, 5.955], [2.245, 4.913, 9.403], [6.017, 9.315, 11.467], [7.524, 7.031, 5.471], [6.159, 5.648, 11.642], [10.257, 1.246, 8.503], [2.306, 0.413, 6.097], [2.401, 3.558, 11.743], [7.704, 5.474, 5.809], [7.001, 9.549, 8.653], [0.225, 5.644, 5.602], [2.143, 3.384, 5.867], [7.676, 8.526, 6.033], [5.615, 3.677, 7.648], [6.231, 4.824, 5.402], [2.024, 1.841, 5.363], [4.894, 6.654, 9.499], [8.707, 2.02, 10.519], [0.423, 7.21, 5.146], [0.58, 5.734, 7.196], [1.295, 9.807, 5.431], [1.266, 4.502, 5.038], [0.193, 8.676, 5.871], [4.932, 6.543, 11.105], [7.518, 4.947, 11.114], [8.759, 1.436, 9.05], [8.692, 6.062, 10.919], [3.504, 9.798, 15.493], [8.113, 1.424, 13.028], [8.379, 10.312, 13.319], [10.2, 6.731, 22.004], [2.951, 2.424, 18.099], [8.451, 9.484, 23.778], [6.704, 8.195, 23.398], [6.385, 7.476, 19.209], [3.205, 4.211, 21.815], [1.13, 0.319, 20.244], [4.955, 1.801, 23.837], [9.772, 8.149, 17.857], [4.856, 2.672, 19.717], [10.481, 0.431, 18.08], [10.207, 2.952, 23.403], [1.452, 0.367, 22.304], [6.709, 4.203, 21.818], [1.456, 1.801, 23.832], [4.148, 8.286, 15.916], [3.661, 5.672, 14.839], [8.511, 2.891, 19.646], [10.202, 8.196, 23.397], [10.074, 9.379, 19.593], [4.948, 9.485, 23.772], [8.452, 7.043, 23.825], [8.555, 8.167, 20.066], [4.968, 5.136, 20.122], [7.264, 4.862, 18.097], [8.452, 0.273, 20.125], [8.452, 5.612, 22.298], [8.576, 1.597, 18.123], [1.221, 8.222, 19.736], [3.458, 7.526, 18.64], [6.797, 9.427, 19.663], [1.53, 5.36, 20.096], [8.332, 6.75, 18.652], [4.95, 7.045, 23.824], [4.953, 4.24, 23.77], [3.299, 3.98, 19.686], [8.497, 8.897, 16.325], [1.448, 9.486, 23.769], [4.951, 5.614, 22.298], [10.48, 3.4, 15.919], [8.473, 5.364, 20.214], [8.457, 1.799, 23.839], [4.953, 0.367, 22.31], [1.454, 4.242, 23.766], [5.145, 7.575, 17.54], [6.706, 9.454, 21.82], [3.203, 6.734, 22.0], [6.707, 2.949, 23.405], [3.206, 1.481, 22.016], [2.814, 0.076, 18.567], [6.702, 6.728, 22.008], [10.6, 2.833, 17.959], [3.2, 9.457, 21.814], [10.205, 4.206, 21.815], [3.206, 2.953, 23.4], [6.706, 1.478, 22.023], [4.697, 0.961, 18.161], [2.059, 1.192, 12.818], [10.203, 1.482, 22.019], [8.454, 0.364, 22.311], [8.403, 3.03, 16.507], [1.52, 6.84, 16.436], [9.786, 7.903, 15.015], [3.202, 8.197, 23.394], [1.906, 9.854, 15.55], [6.534, 3.8, 19.788], [1.452, 5.616, 22.293], [8.457, 4.24, 23.773], [10.197, 9.457, 21.818], [10.174, 4.155, 19.687], [1.553, 6.716, 18.506], [1.453, 7.046, 23.82], [1.485, 1.39, 18.767], [10.553, 1.768, 15.158], [5.211, 5.447, 16.984], [0.854, 0.264, 14.164], [11.181, 6.822, 14.875], [7.306, 7.453, 16.842], [10.166, 5.58, 18.267], [2.883, 5.028, 17.884], [7.333, 9.427, 12.396], [5.1, 0.053, 20.155], [3.835, 7.686, 13.865], [6.527, 2.254, 17.94], [5.486, 9.545, 18.004], [7.946, 10.198, 17.804], [3.085, 9.065, 19.861], [6.692, 4.015, 16.525], [10.524, 5.144, 14.719], [3.806, 0.483, 12.604], [1.444, 2.784, 20.039], [3.611, 4.538, 16.156], [2.066, 3.686, 15.802], [7.217, 4.883, 15.176], [1.835, 7.335, 13.654], [4.991, 3.282, 15.896]]}, "run_times": ["melt and quench of 2 cells with the learned potential PET-MAD, 64 runs (168 atoms): 2,163 to 6,279 s each on 4 vCPUs (AMD EPYC, Intel Xeon).", "r²SCAN relaxation, 128 runs (168 atoms): 108 to 1,215 s each on 16 vCPUs (AMD EPYC, Intel Xeon).", "HSE06 single point, 4 runs (168 atoms): 489 to 774 s each on 16 vCPUs (AMD EPYC)."]}